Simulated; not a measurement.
{"formula": "K4Nb2S11", "space_group": "Pca2_1", "property": "relaxed structure and ground state", "method": {"name": "MS2", "program": "VASP 6.6.1", "in_general": "The crystal is relaxed with density functional theory in VASP, a plane-wave PAW code, using MS2, a meta-GGA functional, with spin. DFT starts from a learned potential's guess (PET-MAD or PET-OMat) where that lies near the starting structure, and from the starting structure too where the guess goes far. A few collinear magnetic orders are tried wherever a moment survives, and the relaxation keeps the starting symmetry unless such an order lowers it. All this is at 0 K, for perfectly ordered crystals, without zero-point energy, spin–orbit coupling, a Hubbard U or long-range dispersion forces. VASP gives the energies, forces and stresses, and our own optimiser moves the atoms and the cell, with the stress corrected for the finite cutoff. In our tests, runs on one structure settled in states up to 0.17 eV per atom apart, and volumes were up to 8% too small."}, "values": {"volume_Å3_per_atom": 26.65, "density_g_per_cm3": 2.55, "formation_energy_eV_per_atom": -1.005, "band_gap_eV": 1.69, "least_direct_gap_eV": 1.69, "magnetic_order": "none"}, "structure": {"cell": {"a": 13.335, "b": 7.489, "c": 18.149}, "sites": [["K", "4a", 0.037, 0.2163, 0], ["K", "4a", 0.0885, 0.1838, 0.2962], ["K", "4a", 0.2126, 0.7952, 0.1494], ["K", "4a", 0.2263, 0.6604, 0.8963], ["Nb", "4a", 0.0595, 0.2576, 0.7429], ["Nb", "4a", 0.1185, 0.1985, 0.5577], ["S", "4a", 0.0189, 0.4663, 0.6409], ["S", "4a", 0.0174, 0.025, 0.6492], ["S", "4a", 0.0462, 0.7604, 1.0011], ["S", "4a", 0.0655, 0.3943, 0.4522], ["S", "4a", 0.0855, 0.7462, 0.3052], ["S", "4a", 0.0985, 0.5767, 0.7281], ["S", "4a", 0.157, 0.0128, 0.7981], ["S", "4a", 0.1776, 0.2567, 0.8506], ["S", "4a", 0.1858, 0.9684, 0.4964], ["S", "4a", 0.2388, 0.4022, 0.0753], ["S", "4a", 0.2396, 0.2252, 0.6621]], "relaxed_in": "MS2", "starting_structure": "a measured one from the Crystallography Open Database", "before_relaxation": {"space_group": "Pca2_1", "cell": {"a": 13.107, "b": 7.471, "c": 17.966}, "sites": [["K", "4a", 0.0452, 0.2098, 0], ["K", "4a", 0.0868, 0.179, 0.2975], ["K", "4a", 0.2196, 0.805, 0.1467], ["K", "4a", 0.2297, 0.6535, 0.8939], ["Nb", "4a", 0.0589, 0.259, 0.7413], ["Nb", "4a", 0.1165, 0.2082, 0.5527], ["S", "4a", 0.0139, 0.4718, 0.6401], ["S", "4a", 0.019, 0.0261, 0.6455], ["S", "4a", 0.0513, 0.7569, 0.9962], ["S", "4a", 0.0571, 0.4064, 0.4484], ["S", "4a", 0.084, 0.744, 0.3036], ["S", "4a", 0.0963, 0.5806, 0.7279], ["S", "4a", 0.1587, 0.0143, 0.7973], ["S", "4a", 0.179, 0.2597, 0.8488], ["S", "4a", 0.1853, 0.9848, 0.4884], ["S", "4a", 0.2408, 0.4174, 0.0695], ["S", "4a", 0.2427, 0.2385, 0.656]]}}, "measured": ["Measured at 293 K: a = 13.107 Å, b = 7.471 Å and c = 17.966 Å (European Journal of Solid State and Inorganic Chemistry 33, 527, 1996; COD 4030817). The relaxed volume is 3.0% larger. In the measured cell, the relaxed fractional coordinates put every atom within 0.16 Å of its measured place."], "notes_on_the_results": {"notes": ["Relaxed K₄Nb₂S₁₁: space group Pca2_1, 68 atoms in the primitive cell, 26.65 Å³ per atom, 2.55 g/cm³", "Neighbours: K1 has 8 S at 3.28 to 3.90 Å and 1 Nb at 3.88 Å [3 more S at 4.08 to 4.19 Å]. K2 has 8 S at 3.26 to 3.63 Å [4 more S at 4.11 to 4.22 Å]. K3 has 9 S at 3.26 to 3.66 Å [1 more S at 3.99 Å]. K4 has 8 S at 3.07 to 3.78 Å [1 more S at 4.04 Å]. Nb1 and Nb2 have 7 S (6 at 2.24 to 2.51 and 1 at 2.82 to 2.84 Å) [distorted NbS₇ pentagonal bipyramid]. S1 and S11 have 1 S at 2.08 Å, 2 Nb (1 at 2.48 to 2.50 and 1 at 2.82 to 2.84 Å) and 2 K at 3.29 to 3.66 Å. S2 has 2 Nb at 2.50 Å (88° apart) and 3 K (1 at 3.34, 1 at 3.35 and 1 at 3.40 Å). S3, S4, S6 and S8 have 1 S at 2.08 to 2.09 Å, 1 Nb at 2.44 to 2.51 Å (S–S–Nb 63 to 67°) and 3 K at 3.15 to 3.56 Å. S5 has 1 Nb at 2.24 Å and 4 K (3 at 3.07 to 3.32 and 1 at 3.90 Å). S7 has 1 S at 2.08 Å, 1 Nb at 2.46 Å (S–S–Nb 67°) and 4 K at 3.32 to 3.63 Å. S9 has 1 Nb at 2.24 Å and 3 K (1 at 3.16, 1 at 3.28 and 1 at 3.35 Å). S10 has 1 S at 2.08 Å, 1 Nb at 2.46 Å (S–S–Nb 66°) and 3 K (1 at 3.26, 1 at 3.32 and 1 at 3.78 Å). The shortest Nb–Nb distance is 3.48 Å.", "Formation energy: −1.005 eV per atom, from bcc K (space group Im-3m), bcc Nb (space group Im-3m) and orthorhombic S₈ (space group Fddd).", "Magnetism: no moments survive from a start with parallel spins.", "Band gap (MS2): 1.69 eV, direct, at the zone-boundary point k = (0, 0.5, 0). Here k is in the reciprocal axes of the conventional cell."]}, "run_times": {"this_calculation": ["The learned potential PET-MAD, first guess at the structure, which DFT may not use (68 atoms): 13 s on 4 vCPUs (Intel Xeon).", "VASP, MS2 single point, 2 runs (68 atoms): 20 min (4 k-points, spin-polarised, light settings) and 24 min (12 k-points) on 16 vCPUs (AMD EPYC).", "The learned potential PET-OMat, finite-difference Hessian to precondition DFT's relaxation (68 atoms): 17 s on 4 vCPUs (Intel Xeon).", "VASP, MS2 relaxation (68 atoms, 4 k-points, 4 steps): 41 min on 16 vCPUs (AMD EPYC).", "VASP, MS2 single point with band energies (68 atoms, 6 k-points, bands at 53 k-points): 2.8 h on 16 vCPUs (AMD EPYC).", "Together these used 68 vCPU-hours."]}}